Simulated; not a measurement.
{"material": "Sb(0001) on B-ended YB₂(0001) (aluminium diboride structure)", "family": "metal films on ceramics with which they would react", "design": {"metal": "Sb(0001)", "substrate": "YB2(0001):B"}, "interface": "Sb(0001) on B-ended YB₂(0001) (aluminium diboride structure)", "metal_structure": "α-arsenic", "model": "A clean film on a clean face, at 0 K. It is strained to a common cell with at least six of its atoms to a layer, and never to a smaller one or a multiple of that, even where the two lattices match, so it usually meets the face at many different sites. The work of adhesion is the work to part them, or twice the metal's surface energy if that is less. The contact angle follows from it by the Young–Dupré equation.", "method": "r²SCAN+rVV10 with PAW at 450 eV, in the DFT code. The learned potential PET-MAD searched for the face's reconstruction and the film's placing, and DFT relaxed the lowest that it found, with the ceramic's lower half held and the film's outer layers rigid. There is no dipole correction. Each material's crystal and surface energy, and an insulator's band edges, were calculated once beforehand, and aren't among this design's timed runs.", "check_against_measurements": {"summary": "This method failed its check. On 45 pairs that would react, changes in the work of adhesion were 1.3 J/m² from those of liquid drops, mostly read at second hand, where 0.45 was allowed and predicting none gives 0.94. Under half of the large changes had the right sign. The drops' works were divided by 0.78, for temperature. A real drop lies on the products of its reaction, while this film lies on the unreacted crystal. The angle was not scored, and the height and any barrier are unchecked.", "properties": {}}, "warnings": ["This face's ending names its highest atoms, or an ionic crystal's highest cation, which needn't make up its whole outer plane."], "work_of_adhesion_J_per_m2": 0.6, "work_to_part_J_per_m2": 1.6, "work_to_part_before_sides_relax_J_per_m2": 1.82, "work_to_part_by_PET_MAD_J_per_m2": 1.23, "given_back_as_sides_relax_J_per_m2": {"film": 0.12, "ceramic": 0.1}, "contact_angle_degrees": 0, "metal_surface_energy_J_per_m2": 0.3, "ceramic_surface_energy_mean_of_both_faces_J_per_m2": 3.16, "first_layer_above_highest_ceramic_atom_angstrom": 2.03, "first_layer_to_nearest_ceramic_atom": {"Sb–B": {"least_angstrom": 2.25, "mean_angstrom": 2.32, "film_atoms": 7, "film_atoms_near_the_least": 7, "near_means_within_angstrom": 0.35}, "Sb–Y": {"least_angstrom": 3.57, "mean_angstrom": 4.11, "film_atoms": 7, "film_atoms_near_the_least": 1, "near_means_within_angstrom": 0.35}}, "in_the_top_angstrom_of_a_cell_of_the_bare_face": "2 B", "area_angstrom2": 112.8, "film_principal_strains": [-0.0033, -0.0033], "angle_as_laid_between_film_shortest_in_plane_bond_and_face_shortest_repeat_degrees": 10.9, "k_mesh": [3, 3, 1], "crystals": ["YB₂ is indexed in P6/mmm, with a = 3.294 Å, c = 3.857 Å, as DFT relaxed it. It started from the Crystallography Open Database's entry 1510853, which PET-MAD relaxed first.", "Sb is indexed in R-3m, with a = 4.328 Å, c = 11.344 Å, as DFT relaxed it. It started from the Crystallography Open Database's entry 9009655, which PET-MAD relaxed first."], "structure_relaxed_by_PET_MAD": {"cell_angstrom": [[0.0, 11.412, 0.0], [-9.883, 5.706, 0.0], [0.0, 0.0, 31.781]], "elements": ["B", "B", "B", "B", "B", "B", "B", "B", "B", "B", "B", "B", "B", "B", "B", "B", "B", "B", "B", "B", "B", "B", "B", "B", "Y", "Y", "Y", "Y", "Y", "Y", "Y", "Y", "Y", "Y", "Y", "Y", "B", "B", "B", "B", "B", "B", "B", "B", "B", "B", "B", "B", "B", "B", "B", "B", "B", "B", "B", "B", "B", "B", "B", "B", "Y", "Y", "Y", "Y", "Y", "Y", "Y", "Y", "Y", "Y", "Y", "Y", "B", "B", "B", "B", "B", "B", "B", "B", "B", "B", "B", "B", "B", "B", "B", "B", "B", "B", "B", "B", "B", "B", "B", "B", "Y", "Y", "Y", "Y", "Y", "Y", "Y", "Y", "Y", "Y", "Y", "Y", "Sb", "Sb", "Sb", "Sb", "Sb", "Sb", "Sb", "Sb", "Sb", "Sb", "Sb", "Sb", "Sb", "Sb", "Sb", "Sb", "Sb", "Sb", "Sb", "Sb", "Sb", "Sb", "Sb", "Sb", "Sb", "Sb", "Sb", "Sb", "Sb", "Sb", "Sb", "Sb", "Sb", "Sb", "Sb", "Sb", "Sb", "Sb", "Sb", "Sb", "Sb", "Sb"], "positions_angstrom": [[-1.682, 6.668, 15.019], [0.05, 3.775, 15.138], [-6.584, 9.543, 15.142], [-1.591, 12.355, 15.046], [-8.2, 6.659, 15.103], [-4.951, 6.712, 15.084], [-0.006, 9.485, 15.02], [-6.607, 15.208, 15.043], [-3.266, 3.809, 15.031], [-8.295, 12.321, 15.131], [-4.93, 12.34, 15.092], [-3.292, 9.552, 15.019], [-9.92, 13.322, 15.008], [-8.243, 10.485, 15.087], [-4.877, 10.497, 15.067], [-9.907, 7.585, 15.07], [-6.561, 7.564, 15.094], [-3.309, 7.613, 15.021], [-8.22, 4.683, 15.07], [-4.94, 4.722, 15.11], [-1.724, 4.791, 15.111], [-6.537, 13.347, 15.121], [-3.248, 1.942, 15.067], [-1.641, 10.471, 14.99], [-8.238, 14.236, 13.203], [-6.585, 11.416, 13.246], [-3.276, 11.433, 13.183], [-8.229, 8.56, 13.266], [-4.951, 8.578, 13.216], [-1.661, 8.562, 13.112], [-6.588, 5.697, 13.218], [-3.313, 5.711, 13.206], [-9.899, 11.406, 13.226], [-4.939, 2.853, 13.237], [-1.627, 2.864, 13.212], [-9.86, 5.692, 13.198], [-1.646, 6.645, 11.246], [0.013, 3.802, 11.269], [-6.593, 9.512, 11.275], [-1.636, 0.956, 11.254], [-8.228, 6.664, 11.265], [-4.945, 6.659, 11.259], [0.011, 9.509, 11.242], [-6.584, 3.8, 11.259], [-3.292, 3.801, 11.259], [-8.233, 12.352, 11.265], [-4.944, 12.365, 11.263], [-3.304, 9.516, 11.242], [0.006, 7.599, 11.246], [-8.232, 10.459, 11.269], [-4.944, 10.466, 11.259], [0.009, 1.906, 11.262], [-6.592, 7.608, 11.265], [-3.307, 7.604, 11.246], [-8.228, 4.748, 11.256], [-4.943, 4.75, 11.265], [-1.649, 4.756, 11.26], [-6.581, 13.312, 11.264], [-3.291, 1.913, 11.261], [-1.643, 10.47, 11.239], [-8.236, 14.266, 9.332], [-6.589, 11.412, 9.332], [-3.294, 11.412, 9.332], [-8.236, 8.559, 9.332], [-4.942, 8.559, 9.332], [-1.647, 8.559, 9.332], [-6.589, 5.706, 9.332], [-3.294, 5.706, 9.332], [0.0, 5.706, 9.332], [-4.942, 2.853, 9.332], [-1.647, 2.853, 9.332], [0.0, 0.0, 9.332], [-1.648, 6.657, 7.378], [-0.0, 3.804, 7.378], [-6.589, 9.51, 7.378], [-1.648, 0.951, 7.378], [-8.236, 6.657, 7.378], [-4.942, 6.657, 7.378], [-0.0, 9.51, 7.378], [-6.589, 3.804, 7.378], [-3.295, 3.804, 7.378], [-8.236, 12.364, 7.378], [-4.942, 12.364, 7.378], [-3.295, 9.51, 7.378], [-0.0, 7.608, 7.377], [-8.237, 10.461, 7.377], [-4.942, 10.461, 7.377], [-0.0, 1.902, 7.377], [-6.589, 7.608, 7.377], [-3.295, 7.608, 7.377], [-8.237, 16.168, 7.377], [-4.942, 4.755, 7.377], [-1.648, 4.755, 7.377], [-6.589, 13.314, 7.377], [-3.295, 13.314, 7.377], [-1.648, 10.461, 7.377], [-8.237, 14.266, 5.5], [-6.59, 11.412, 5.5], [-3.295, 11.412, 5.5], [-8.237, 8.559, 5.5], [-4.942, 8.559, 5.5], [-1.648, 8.559, 5.5], [-6.59, 5.706, 5.5], [-3.295, 5.706, 5.5], [-0.001, 5.706, 5.5], [-4.942, 14.266, 5.5], [-1.648, 2.853, 5.5], [-0.001, 11.412, 5.5], [-6.236, 20.62, 17.334], [-7.556, 13.22, 17.237], [-8.962, 17.482, 17.186], [-11.624, 25.641, 16.73], [-10.492, 21.454, 17.262], [-13.352, 18.246, 17.203], [-4.817, 16.672, 17.304], [-8.562, 19.841, 18.883], [-9.989, 23.871, 18.778], [-11.364, 16.663, 18.695], [-4.136, 19.148, 18.703], [-12.845, 20.635, 18.803], [-5.791, 11.663, 18.871], [-7.152, 15.782, 18.764], [-3.85, 10.073, 20.989], [-5.262, 14.149, 20.989], [-6.673, 18.225, 20.989], [-9.497, 14.964, 20.989], [-8.085, 22.301, 20.989], [-10.909, 19.04, 20.989], [-12.321, 23.116, 20.989], [-6.203, 20.671, 22.499], [-7.615, 13.334, 22.499], [-9.027, 17.41, 22.499], [-11.85, 25.562, 22.499], [-10.438, 21.486, 22.499], [-13.262, 18.225, 22.499], [-4.791, 16.595, 22.499], [-8.556, 19.856, 24.77], [-9.968, 23.931, 24.77], [-11.38, 16.595, 24.77], [-4.32, 19.04, 24.77], [-12.792, 20.671, 24.77], [-5.732, 11.704, 24.77], [-7.144, 15.78, 24.77], [-3.85, 10.073, 26.28], [-5.262, 14.149, 26.28], [-6.673, 18.225, 26.28], [-9.497, 14.964, 26.28], [-8.085, 22.301, 26.28], [-10.909, 19.04, 26.28], [-12.321, 23.116, 26.28]]}, "structure_relaxed_by_DFT": {"cell_angstrom": [[0.0, 11.412, 0.0], [-9.883, 5.706, 0.0], [0.0, 0.0, 31.781]], "elements": ["B", "B", "B", "B", "B", "B", "B", "B", "B", "B", "B", "B", "B", "B", "B", "B", "B", "B", "B", "B", "B", "B", "B", "B", "Y", "Y", "Y", "Y", "Y", "Y", "Y", "Y", "Y", "Y", "Y", "Y", "B", "B", "B", "B", "B", "B", "B", "B", "B", "B", "B", "B", "B", "B", "B", "B", "B", "B", "B", "B", "B", "B", "B", "B", "Y", "Y", "Y", "Y", "Y", "Y", "Y", "Y", "Y", "Y", "Y", "Y", "B", "B", "B", "B", "B", "B", "B", "B", "B", "B", "B", "B", "B", "B", "B", "B", "B", "B", "B", "B", "B", "B", "B", "B", "Y", "Y", "Y", "Y", "Y", "Y", "Y", "Y", "Y", "Y", "Y", "Y", "Sb", "Sb", "Sb", "Sb", "Sb", "Sb", "Sb", "Sb", "Sb", "Sb", "Sb", "Sb", "Sb", "Sb", "Sb", "Sb", "Sb", "Sb", "Sb", "Sb", "Sb", "Sb", "Sb", "Sb", "Sb", "Sb", "Sb", "Sb", "Sb", "Sb", "Sb", "Sb", "Sb", "Sb", "Sb", "Sb", "Sb", "Sb", "Sb", "Sb", "Sb", "Sb"], "positions_angstrom": [[-1.671, 6.665, 14.983], [0.057, 3.768, 15.084], [-6.589, 9.54, 15.084], [-1.585, 12.36, 15.017], [-8.176, 6.655, 15.042], [-4.954, 6.71, 15.065], [-0.008, 9.484, 14.991], [-6.601, 15.197, 15.032], [-3.255, 3.812, 15.022], [-8.296, 12.304, 15.078], [-4.943, 12.326, 15.075], [-3.283, 9.542, 14.985], [-9.923, 13.312, 14.982], [-8.245, 10.474, 15.073], [-4.888, 10.489, 15.046], [-9.895, 7.58, 15.059], [-6.554, 7.569, 15.076], [-3.302, 7.622, 14.994], [-8.211, 4.685, 15.039], [-4.941, 4.708, 15.068], [-1.716, 4.785, 15.064], [-6.53, 13.328, 15.076], [-3.214, 1.947, 15.043], [-1.627, 10.46, 14.955], [-8.23, 14.226, 13.196], [-6.585, 11.415, 13.231], [-3.272, 11.436, 13.181], [-8.22, 8.551, 13.236], [-4.947, 8.576, 13.207], [-1.657, 8.562, 13.093], [-6.58, 5.69, 13.211], [-3.32, 5.71, 13.194], [-9.901, 11.398, 13.207], [-4.921, 2.841, 13.221], [-1.62, 2.868, 13.198], [-9.85, 5.689, 13.182], [-1.648, 6.643, 11.24], [0.008, 3.801, 11.253], [-6.59, 9.513, 11.259], [-1.64, 0.956, 11.242], [-8.227, 6.657, 11.252], [-4.946, 6.658, 11.246], [0.013, 9.51, 11.236], [-6.582, 3.799, 11.256], [-3.292, 3.802, 11.257], [-8.232, 12.355, 11.25], [-4.943, 12.364, 11.254], [-3.304, 9.517, 11.236], [0.009, 7.597, 11.245], [-8.23, 10.458, 11.262], [-4.944, 10.463, 11.252], [0.009, 1.905, 11.255], [-6.589, 7.606, 11.254], [-3.306, 7.604, 11.243], [-8.228, 4.75, 11.246], [-4.943, 4.75, 11.25], [-1.646, 4.755, 11.247], [-6.582, 13.309, 11.252], [-3.288, 1.906, 11.248], [-1.642, 10.471, 11.239], [-8.236, 14.266, 9.332], [-6.589, 11.412, 9.332], [-3.294, 11.412, 9.332], [-8.236, 8.559, 9.332], [-4.942, 8.559, 9.332], [-1.647, 8.559, 9.332], [-6.589, 5.706, 9.332], [-3.294, 5.706, 9.332], [0.0, 5.706, 9.332], [-4.942, 2.853, 9.332], [-1.647, 2.853, 9.332], [0.0, 0.0, 9.332], [-1.648, 6.657, 7.378], [-0.0, 3.804, 7.378], [-6.589, 9.51, 7.378], [-1.648, 0.951, 7.378], [-8.236, 6.657, 7.378], [-4.942, 6.657, 7.378], [-0.0, 9.51, 7.378], [-6.589, 3.804, 7.378], [-3.295, 3.804, 7.378], [-8.236, 12.364, 7.378], [-4.942, 12.364, 7.378], [-3.295, 9.51, 7.378], [-0.0, 7.608, 7.377], [-8.237, 10.461, 7.377], [-4.942, 10.461, 7.377], [-0.0, 1.902, 7.377], [-6.589, 7.608, 7.377], [-3.295, 7.608, 7.377], [-8.237, 16.168, 7.377], [-4.942, 4.755, 7.377], [-1.648, 4.755, 7.377], [-6.589, 13.314, 7.377], [-3.295, 13.314, 7.377], [-1.648, 10.461, 7.377], [-8.237, 14.266, 5.5], [-6.59, 11.412, 5.5], [-3.295, 11.412, 5.5], [-8.237, 8.559, 5.5], [-4.942, 8.559, 5.5], [-1.648, 8.559, 5.5], [-6.59, 5.706, 5.5], [-3.295, 5.706, 5.5], [-0.001, 5.706, 5.5], [-4.942, 14.266, 5.5], [-1.648, 2.853, 5.5], [-0.001, 11.412, 5.5], [-6.196, 20.613, 17.277], [-7.599, 13.278, 17.17], [-9.067, 17.524, 17.088], [-11.604, 25.63, 16.661], [-10.478, 21.446, 17.217], [-13.439, 18.252, 17.156], [-4.811, 16.688, 17.257], [-8.544, 19.837, 18.804], [-9.988, 23.859, 18.729], [-11.48, 16.667, 18.6], [-4.131, 19.119, 18.699], [-12.86, 20.641, 18.729], [-5.854, 11.683, 18.798], [-7.181, 15.853, 18.673], [-3.857, 10.073, 20.954], [-5.268, 14.149, 20.954], [-6.68, 18.225, 20.954], [-9.504, 14.964, 20.954], [-8.092, 22.3, 20.954], [-10.916, 19.04, 20.954], [-12.328, 23.116, 20.954], [-6.21, 20.67, 22.464], [-7.622, 13.334, 22.464], [-9.034, 17.41, 22.464], [-11.858, 25.561, 22.464], [-10.446, 21.485, 22.464], [-13.269, 18.225, 22.464], [-4.798, 16.594, 22.464], [-8.563, 19.855, 24.735], [-9.975, 23.931, 24.735], [-11.387, 16.594, 24.735], [-4.327, 19.04, 24.735], [-12.799, 20.67, 24.735], [-5.739, 11.703, 24.735], [-7.151, 15.779, 24.735], [-3.857, 10.073, 26.245], [-5.268, 14.149, 26.245], [-6.68, 18.225, 26.245], [-9.504, 14.964, 26.245], [-8.092, 22.3, 26.245], [-10.916, 19.04, 26.245], [-12.328, 23.116, 26.245]]}, "work_of_adhesion_is_capped": "The calculated work to part is larger than the metal's own work of cohesion, so the work of adhesion is the latter. The work to part is the interface's, and a margin of under about 0.1 J/m² doesn't settle which would break first.", "notes_on_the_results": {"warnings": ["By PET-MAD's energies of known phases, these two would react, by 0.32 eV an atom. This is their contact before any new phase has grown."]}, "run_times": ["search of a film's placings with PET-MAD (150 atoms): 77 s on 16 vCPUs (AMD EPYC).", "r²SCAN+rVV10 relaxation of a slab, 5 runs (42 to 150 atoms): 46 to 1,437 s each on 16 vCPUs (AMD EPYC)."]}